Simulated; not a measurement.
{"formula": "SrPbO3", "space_group": "Pnma", "property": "Bader charges", "method": {"name": "r²SCAN, with Bader's analysis of the density", "program": "our DFT code", "known_error": "In our tests on over 100 crystals, our DFT code's and VASP's mean charges of an element differed by 0.01 e in the median, and by about 0.3 e at most, in perchlorates, where our DFT code's match a calculation with all the electrons."}, "notes": ["A Bader charge is not an oxidation state: in a salt it's usually smaller, and in an alloy it also counts how the atoms share the space.", "Our own script averages the atoms' charges, and gives any maximum of the density on a bond between two like atoms of a non-metal or metalloid to those atoms.", "The values leave out spin–orbit coupling."], "caution": "The crystal's structure or ground state is in some doubt; see the notes after the results.", "structure": {"cell": {"a": 6.013, "b": 8.355, "c": 5.876}, "sites": [["Sr", "4c", 0.0491, 0.25, 0.4875], ["Pb", "4a", 0, 0, 0], ["O", "4c", 0.4639, 0.25, 0.597], ["O", "8d", 0.2045, 0.5511, 0.7016]], "relaxed_in": "r²SCAN", "starting_structure": "a measured one from the Crystallography Open Database"}, "values": {"mean_charges_e": {"Sr": 1.63, "Pb": 2.11, "O": -1.25}, "mean_basin_volumes_Å3": {"Sr": 16.6, "Pb": 13.7, "O": 14.5}}, "ground_state": {"method": "r²SCAN", "program": "our DFT code", "energy_above_hull_meV_per_atom": 0, "magnetic_order": "none"}, "notes_on_the_results": {"notes": ["The remaining notes are on the crystal's structure and ground state.", "Learned potentials relaxed some other structures of this formula and put them higher, and DFT didn't calculate them, so one may still be lower.", "At its size, the gap in r²SCAN is typically 20 to 40% too narrow, by our tests, and can be under half the real one."]}, "run_times": {"this_property": ["Our DFT code, r²SCAN single point with Bader charges (20 atoms, 144 k-points): 31 s on 4 vCPUs (AMD EPYC)."]}}